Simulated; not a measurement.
{"formula": "Rb2CdP2O7", "space_group": "P2_1/c", "property": "vacancy", "of": {"defect": "Cd vacancy", "charge": 0}, "method": {"name": "r²SCAN supercell, relaxed in a fixed cell", "program": "dft", "known_error": "In 25 pure metals the vacancy's energy was 0.3 eV from the measured one on average and up to 1.1 eV off, and five vacancies other than O's in compounds with a gap were 0.2 to 1.1 eV too low; no alloy or metallic compound was checked, and of magnetic compounds only two oxides, whose O vacancies were 0.3 and 0.9 eV too high."}, "notes": ["It is in a supercell of 96 atoms that repeats every 10.8 Å.", "In the compound the chemical potential of Cd is at most its element's, and wherever it is lower, the vacancy costs less by as much.", "Only the neutral defect was calculated, though in a crystal with a gap a charged one may cost less.", "The remaining notes are on the crystal's structure and ground state.", "The gap in r²SCAN is typically 20 to 30% too narrow, by our tests."], "caution": "Some of these results are doubtful; see the notes after them.", "values": {"formation_energy_with_its_atom_put_in_its_element_eV": 6.4, "the_same_with_no_atom_moved_eV": 7.14, "element_as": "hcp Cd (space group P6_3/mmc)", "change_of_net_moment_muB": 2.0}, "structure": {"cell": {"a": 5.391, "b": 9.946, "c": 15.614, "beta": 92.59}, "sites": [["Rb", "4e", 0.2152, 0.1553, 0.0749], ["Rb", "4e", 0.2373, 0.0204, 0.389], ["Cd", "4e", 0.2397, 0.1142, 0.8126], ["P", "4e", 0.2607, 0.7249, 0.2733], ["P", "4e", 0.2549, 0.7451, 0.5873], ["O", "4e", 0.016, 0.7037, 0.7876], ["O", "4e", 0.0893, 0.6232, 0.6001], ["O", "4e", 0.162, 0.659, 0.0189], ["O", "4e", 0.2439, 0.6646, 0.1764], ["O", "4e", 0.294, 0.6017, 0.3303], ["O", "4e", 0.4798, 0.6795, 0.782], ["O", "4e", 0.4712, 0.2082, 0.9188]], "relaxed_in": "r²SCAN", "starting_structure": "a calculated one from the Materials Project"}, "ground_state": {"method": "r²SCAN", "program": "dft", "energy_above_hull_meV_per_atom": 0, "magnetic_order": "none"}, "notes_on_the_results": {"notes": ["Relaxing moves the nearest atoms: 5 O by between 0.33 Å inwards and 1.67 Å outwards. The distances that shorten by 0.4 Å or more, to under 3.6 Å, are 1 Rb–Rb from 4.42 to 3.54 Å, 1 O–Rb from 4.55 to 2.79 Å, 1 O–Rb from 3.99 to 2.80 Å, 1 O–Rb from 4.77 to 2.87 Å, 2 O–Rb from 4.43 to 2.99 Å, 1 O–Rb from 3.97 to 2.96 Å and 20 more, which may include new bonds. Further out, 1 Rb, 2 P and 7 O move by 0.7 to 1.9 Å.", "The crystal's gap in r²SCAN is 4.22 eV, and the vacancy leaves 2.0 empty states about 0.1 eV above the valence band.", "Many real oxides, nitrides and halides trap a hole on one or two anions beside a cation's vacancy, and a functional without exact exchange tends to spread it. So such a vacancy's empty levels may lie much deeper in the gap, and nothing here shows that it is a shallow acceptor.", "A learned potential (PET-OMat) gave DFT its first guess. It also pushed the atoms around this vacancy to look for other minima, and the lowest that it reached in that way led DFT to the form that counts. Such a search can miss a still lower one. Four further starting structures for DFT had a new bond between two of the vacancy's anions. Those gave no clearly lower form. Also relaxed: the same site from the undistorted crystal, 0.06 eV higher (its largest move is Rb's 1.90 Å and its shortest new contact is Cd–O at 2.57 Å); the same site from its first guess, 0.09 eV higher (its largest move is O's 1.81 Å and its shortest new contact is Cd–O at 2.49 Å); the same site from a starting structure with bonded anions, 0.56 eV higher (its largest move is O's 1.14 Å, its shortest new contact is O–O at 1.48 Å and its highest filled level lies about 0.6 eV above the valence band)."]}, "run_times": {"this_property": ["The learned potential PET-OMat, relaxations of a supercell with a vacancy (95 atoms, 1 defect position): 4.8 min on 16 vCPUs (AMD EPYC).", "r²SCAN relaxation in a fixed cell, 14 runs (3 k-points): from 73 s (95 atoms, 10 steps) to 4.9 min (95 atoms, spin-polarised, 13 steps) on 16 vCPUs (Intel Xeon), summing to 39 min.", "r²SCAN single point, 31 runs: from 28 s (48 atoms, 24 k-points) to 4.9 min (95 atoms, 12 k-points, spin-polarised) on 16 vCPUs, summing to 48 min.", "r²SCAN single point (48 atoms, 6 k-points): 25 s on 4 vCPUs (Intel Xeon).", "Together these used 25 vCPU-hours.", "Its runs, timed or not, include those on the perfect crystal, but not any shared ones behind its element's energy."]}}